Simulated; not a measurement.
{"series": "As in place of the X (X is the site's own atom), at the dangling bond that H102 leaves in a stack of HfO₂/SiO₂ on Si(001), and in stacks of the same bonding, by the channel's share of Ge", "what_changes": "the channel's share of Ge", "about": "These values are gathered from the members' own records, and the series may have further members that aren't given here. A pair of members is compared in the methods that have both. The methods disagree on it if two put it in opposite orders, each by more than any stated margin, and it's otherwise too close to tell if one is within that margin. Signs are counted likewise. A percentage is null where the mean size is within the margin. Agreement between methods doesn't show that they're right.", "quantities": [{"quantity": "the energy that passivation takes up, in eV, with atoms exchanged with their elements and the Fermi level at mid-gap in the material that each member names", "methods_and_checks": [{"for": ["0%: a dangling bond on Si, backed by two Si and one O, with Si"], "about": "Plane-wave PAW DFT, with waves that fade out about a cutoff of 510 eV and end at 561, the one k-point (¼, ¼, ¼) and 0.01 eV of Gaussian smearing. The meta-GGA r²SCAN and the screened hybrid HSE06 each relaxed all the atoms, at a fixed lattice. The learned potential PET-MAD proposed the forms. Each defect is in its lowest held charge, and a group such as OH is whole unless a note says otherwise. A layer's band edges are calculated apart, in the same functional on a k-mesh, and lined up by the potential at its inner atoms. They are the bulk material's, and lack a thin layer's confinement, though a monolayer's are those of the lone sheet. A crystal's have r²SCAN's shift from spin–orbit coupling, which nothing else has, and a glass's lie in the tails of its bands. Against 10 measured activation energies of H₂'s reaction with dangling bonds and of the H's loss, with zero-point terms, HSE06 was 0.35 eV off on average (16% of their size). That missed our marks, but beat predicting no change between like cases. The others' mean misses were: HISS 0.36 eV (17%), r²SCAN 0.39 eV (18%). At the Si and Ge of a channel, its barriers counted from H₂ in the gas were on average 0.33 eV too low (21%), and its energies to free an H atom 0.48 eV too high (18%). Some of the measured barriers count from H₂ dissolved in the oxide, which could move that first error by 0.1 eV (6%) either way. Those are all in Si, SiGe, SiC or SiO₂, and no other material's, passivant's or step's energy was checked. r²SCAN's anharmonic X–H stretches were on average 2.6% from 12 measured ones, some of them on free surfaces. That failed our check, as it did no better between like cases than predicting no change. Against 10 measured levels of dangling bonds at Si and SiC under SiO₂, HSE06 was 0.58 eV off on average (28% of the gap). That failed our check, as it did no better between like cases than predicting no change. On Si its +1/0 levels were on average 0.31 eV too low (28%), and its 0/−1 levels 0.13 eV too high (12%). On SiC those of a C adatom over a second-layer C, which may not be the measured centre, were 2.01 eV too high (62%). Against 46 measured levels of main-group defects in bulk crystals, placed in the middle of such stacks' channels, HSE06 gave a value for 43, and was 0.13 eV off on average (7% of the gap). That missed our marks, but beat predicting no change between like cases. Against 24 measured levels of transition metals placed likewise, HSE06 was 0.18 eV off on average (13% of the gap). That passed our check. Against 9 measured levels in insulators, which are less surely assigned, HSE06 gave a value for 7, and was 0.54 eV off on average (8% of the insulator's calculated gap), mostly too low. That missed our marks, but beat predicting no change between like cases. Against 36 measured valence offsets at insulators, HSE06 was 0.73 eV off on average (36% of their size), mostly too low. That missed our marks, but beat predicting no change between like cases. HSE06's isotropic hyperfine couplings were a median of 22% from 9 measured ones. That missed our marks, but beat predicting no change between like cases. For HfO₂/SiO₂ on Si(001), the HSE06 barrier for holes from Si into amorphous SiO₂, as a mean over its interfaces, is 0.61 eV (14%) under the median of 4 laboratories' measurements. For HfO₂/SiO₂ on Si(001), the HSE06 barrier for holes from amorphous HfO₂ into amorphous SiO₂, as a mean over its interfaces, is 0.54 eV (53%) under the median of 2 laboratories' measurements. For HfO₂/SiO₂ on Si(001), the HSE06 barrier for electrons from the valence edge of Si into amorphous SiO₂, as a mean over its interfaces, is 0.63 eV (15%) under the median of 2 laboratories' measurements. "}, {"for": ["25%: a dangling bond on Si, backed by one Ge, one O and one Si, with Si₀.₇₅Ge₀.₂₅"], "about": "Plane-wave PAW DFT, with waves that fade out about a cutoff of 510 eV and end at 561, the one k-point (¼, ¼, ¼) and 0.01 eV of Gaussian smearing. The meta-GGA r²SCAN and the screened hybrid HSE06 each relaxed all the atoms, at a fixed lattice. The learned potential PET-MAD proposed the forms. Each defect is in its lowest held charge, and a group such as OH is whole unless a note says otherwise. A layer's band edges are calculated apart, in the same functional on a k-mesh, and lined up by the potential at its inner atoms. They are the bulk material's, and lack a thin layer's confinement, though a monolayer's are those of the lone sheet. A crystal's have r²SCAN's shift from spin–orbit coupling, which nothing else has, and a glass's lie in the tails of its bands. Against 10 measured activation energies of H₂'s reaction with dangling bonds and of the H's loss, with zero-point terms, HSE06 was 0.35 eV off on average (16% of their size). That missed our marks, but beat predicting no change between like cases. The others' mean misses were: HISS 0.36 eV (17%), r²SCAN 0.39 eV (18%). At the Si and Ge of a channel, its barriers counted from H₂ in the gas were on average 0.33 eV too low (21%), and its energies to free an H atom 0.48 eV too high (18%). Some of the measured barriers count from H₂ dissolved in the oxide, which could move that first error by 0.1 eV (6%) either way. Those are all in Si, SiGe, SiC or SiO₂, and no other material's, passivant's or step's energy was checked. r²SCAN's anharmonic X–H stretches were on average 2.6% from 12 measured ones, some of them on free surfaces. That failed our check, as it did no better between like cases than predicting no change. Against 10 measured levels of dangling bonds at Si and SiC under SiO₂, HSE06 was 0.58 eV off on average (28% of the gap). That failed our check, as it did no better between like cases than predicting no change. On Si its +1/0 levels were on average 0.31 eV too low (28%), and its 0/−1 levels 0.13 eV too high (12%). On SiC those of a C adatom over a second-layer C, which may not be the measured centre, were 2.01 eV too high (62%). Against 46 measured levels of main-group defects in bulk crystals, placed in the middle of such stacks' channels, HSE06 gave a value for 43, and was 0.13 eV off on average (7% of the gap). That missed our marks, but beat predicting no change between like cases. Against 24 measured levels of transition metals placed likewise, HSE06 was 0.18 eV off on average (13% of the gap). That passed our check. Against 9 measured levels in insulators, which are less surely assigned, HSE06 gave a value for 7, and was 0.54 eV off on average (8% of the insulator's calculated gap), mostly too low. That missed our marks, but beat predicting no change between like cases. Against 36 measured valence offsets at insulators, HSE06 was 0.73 eV off on average (36% of their size), mostly too low. That missed our marks, but beat predicting no change between like cases. HSE06's isotropic hyperfine couplings were a median of 22% from 9 measured ones. That missed our marks, but beat predicting no change between like cases. For HfO₂/SiO₂ on Si₀.₇₅Ge₀.₂₅(001), the HSE06 barrier for holes from amorphous HfO₂ into amorphous SiO₂, as a mean over its interfaces, is 0.54 eV (53%) under the median of 2 laboratories' measurements. "}, {"for": ["50%: a dangling bond on Si, backed by one Ge, one O and one Si, with Si₀.₅Ge₀.₅"], "about": "Plane-wave PAW DFT, with waves that fade out about a cutoff of 510 eV and end at 561, the one k-point (¼, ¼, ¼) and 0.01 eV of Gaussian smearing. The meta-GGA r²SCAN and the screened hybrid HSE06 each relaxed all the atoms, at a fixed lattice. The learned potential PET-MAD proposed the forms. Each defect is in its lowest held charge, and a group such as OH is whole unless a note says otherwise. A layer's band edges are calculated apart, in the same functional on a k-mesh, and lined up by the potential at its inner atoms. They are the bulk material's, and lack a thin layer's confinement, though a monolayer's are those of the lone sheet. A crystal's have r²SCAN's shift from spin–orbit coupling, which nothing else has, and a glass's lie in the tails of its bands. Against 10 measured activation energies of H₂'s reaction with dangling bonds and of the H's loss, with zero-point terms, HSE06 was 0.35 eV off on average (16% of their size). That missed our marks, but beat predicting no change between like cases. The others' mean misses were: HISS 0.36 eV (17%), r²SCAN 0.39 eV (18%). At the Si and Ge of a channel, its barriers counted from H₂ in the gas were on average 0.33 eV too low (21%), and its energies to free an H atom 0.48 eV too high (18%). Some of the measured barriers count from H₂ dissolved in the oxide, which could move that first error by 0.1 eV (6%) either way. Those are all in Si, SiGe, SiC or SiO₂, and no other material's, passivant's or step's energy was checked. r²SCAN's anharmonic X–H stretches were on average 2.6% from 12 measured ones, some of them on free surfaces. That failed our check, as it did no better between like cases than predicting no change. Against 10 measured levels of dangling bonds at Si and SiC under SiO₂, HSE06 was 0.58 eV off on average (28% of the gap). That failed our check, as it did no better between like cases than predicting no change. On Si its +1/0 levels were on average 0.31 eV too low (28%), and its 0/−1 levels 0.13 eV too high (12%). On SiC those of a C adatom over a second-layer C, which may not be the measured centre, were 2.01 eV too high (62%). Against 46 measured levels of main-group defects in bulk crystals, placed in the middle of such stacks' channels, HSE06 gave a value for 43, and was 0.13 eV off on average (7% of the gap). That missed our marks, but beat predicting no change between like cases. Against 24 measured levels of transition metals placed likewise, HSE06 was 0.18 eV off on average (13% of the gap). That passed our check. Against 9 measured levels in insulators, which are less surely assigned, HSE06 gave a value for 7, and was 0.54 eV off on average (8% of the insulator's calculated gap), mostly too low. That missed our marks, but beat predicting no change between like cases. Against 36 measured valence offsets at insulators, HSE06 was 0.73 eV off on average (36% of their size), mostly too low. That missed our marks, but beat predicting no change between like cases. HSE06's isotropic hyperfine couplings were a median of 22% from 9 measured ones. That missed our marks, but beat predicting no change between like cases. For HfO₂/SiO₂ on Si₀.₅Ge₀.₅(001), the HSE06 barrier for holes from amorphous HfO₂ into amorphous SiO₂, as a mean over its interfaces, is 0.54 eV (53%) under the median of 2 laboratories' measurements. For HfO₂/SiO₂ on Si₀.₅Ge₀.₅(001), the HSE06 barrier for electrons from Si₀.₅Ge₀.₅ into amorphous SiO₂, as a mean over its interfaces, is 0.75 eV (24%) under one laboratory's measurement. "}], "members": [{"member": "0%: a dangling bond on Si, backed by two Si and one O, with Si", "HSE06": -0.06, "HISS": -0.06, "r²SCAN": 0.0}, {"member": "25%: a dangling bond on Si, backed by one Ge, one O and one Si, with Si₀.₇₅Ge₀.₂₅", "HSE06": -0.03, "HISS": -0.03, "r²SCAN": 0.03}, {"member": "50%: a dangling bond on Si, backed by one Ge, one O and one Si, with Si₀.₅Ge₀.₅", "HSE06": -0.05, "HISS": -0.05, "r²SCAN": 0.01}], "agreement": {"margin": 0.05, "all methods": {"on_each_member's_sign": {"agree": 0, "disagree": 0, "too_close_to_tell": 3}, "on_each_pair's_order": {"agree": 0, "disagree": 0, "too_close_to_tell": 3}}, "HISS against HSE06": {"on_each_member's_sign": {"agree": 1, "disagree": 0, "too_close_to_tell": 2}, "on_each_pair's_order": {"agree": 0, "disagree": 0, "too_close_to_tell": 3}, "mean_difference": 0.0, "mean_absolute_difference_as_percent_of_the_mean_size": null, "mean_absolute_difference_in_changes_between_members_as_percent_of_their_mean_size": null}, "r²SCAN against HSE06": {"on_each_member's_sign": {"agree": 0, "disagree": 0, "too_close_to_tell": 3}, "on_each_pair's_order": {"agree": 0, "disagree": 0, "too_close_to_tell": 3}, "mean_difference": 0.06, "mean_absolute_difference_as_percent_of_the_mean_size": null, "mean_absolute_difference_in_changes_between_members_as_percent_of_their_mean_size": null}}}, {"quantity": "the level 0/−1 with the passivant, in eV over the valence edge of the material that each member names", "methods_and_checks": [{"for": ["0%: a dangling bond on Si, backed by two Si and one O, with Si"], "about": "Plane-wave PAW DFT, with waves that fade out about a cutoff of 510 eV and end at 561, the one k-point (¼, ¼, ¼) and 0.01 eV of Gaussian smearing. The meta-GGA r²SCAN and the screened hybrid HSE06 each relaxed all the atoms, at a fixed lattice. The learned potential PET-MAD proposed the forms. Each defect is in its lowest held charge, and a group such as OH is whole unless a note says otherwise. A layer's band edges are calculated apart, in the same functional on a k-mesh, and lined up by the potential at its inner atoms. They are the bulk material's, and lack a thin layer's confinement, though a monolayer's are those of the lone sheet. A crystal's have r²SCAN's shift from spin–orbit coupling, which nothing else has, and a glass's lie in the tails of its bands. Against 10 measured activation energies of H₂'s reaction with dangling bonds and of the H's loss, with zero-point terms, HSE06 was 0.35 eV off on average (16% of their size). That missed our marks, but beat predicting no change between like cases. The others' mean misses were: HISS 0.36 eV (17%), r²SCAN 0.39 eV (18%). At the Si and Ge of a channel, its barriers counted from H₂ in the gas were on average 0.33 eV too low (21%), and its energies to free an H atom 0.48 eV too high (18%). Some of the measured barriers count from H₂ dissolved in the oxide, which could move that first error by 0.1 eV (6%) either way. Those are all in Si, SiGe, SiC or SiO₂, and no other material's, passivant's or step's energy was checked. r²SCAN's anharmonic X–H stretches were on average 2.6% from 12 measured ones, some of them on free surfaces. That failed our check, as it did no better between like cases than predicting no change. Against 10 measured levels of dangling bonds at Si and SiC under SiO₂, HSE06 was 0.58 eV off on average (28% of the gap). That failed our check, as it did no better between like cases than predicting no change. On Si its +1/0 levels were on average 0.31 eV too low (28%), and its 0/−1 levels 0.13 eV too high (12%). On SiC those of a C adatom over a second-layer C, which may not be the measured centre, were 2.01 eV too high (62%). Against 46 measured levels of main-group defects in bulk crystals, placed in the middle of such stacks' channels, HSE06 gave a value for 43, and was 0.13 eV off on average (7% of the gap). That missed our marks, but beat predicting no change between like cases. Against 24 measured levels of transition metals placed likewise, HSE06 was 0.18 eV off on average (13% of the gap). That passed our check. Against 9 measured levels in insulators, which are less surely assigned, HSE06 gave a value for 7, and was 0.54 eV off on average (8% of the insulator's calculated gap), mostly too low. That missed our marks, but beat predicting no change between like cases. Against 36 measured valence offsets at insulators, HSE06 was 0.73 eV off on average (36% of their size), mostly too low. That missed our marks, but beat predicting no change between like cases. HSE06's isotropic hyperfine couplings were a median of 22% from 9 measured ones. That missed our marks, but beat predicting no change between like cases. For HfO₂/SiO₂ on Si(001), the HSE06 barrier for holes from Si into amorphous SiO₂, as a mean over its interfaces, is 0.61 eV (14%) under the median of 4 laboratories' measurements. For HfO₂/SiO₂ on Si(001), the HSE06 barrier for holes from amorphous HfO₂ into amorphous SiO₂, as a mean over its interfaces, is 0.54 eV (53%) under the median of 2 laboratories' measurements. For HfO₂/SiO₂ on Si(001), the HSE06 barrier for electrons from the valence edge of Si into amorphous SiO₂, as a mean over its interfaces, is 0.63 eV (15%) under the median of 2 laboratories' measurements. "}, {"for": ["25%: a dangling bond on Si, backed by one Ge, one O and one Si, with Si₀.₇₅Ge₀.₂₅"], "about": "Plane-wave PAW DFT, with waves that fade out about a cutoff of 510 eV and end at 561, the one k-point (¼, ¼, ¼) and 0.01 eV of Gaussian smearing. The meta-GGA r²SCAN and the screened hybrid HSE06 each relaxed all the atoms, at a fixed lattice. The learned potential PET-MAD proposed the forms. Each defect is in its lowest held charge, and a group such as OH is whole unless a note says otherwise. A layer's band edges are calculated apart, in the same functional on a k-mesh, and lined up by the potential at its inner atoms. They are the bulk material's, and lack a thin layer's confinement, though a monolayer's are those of the lone sheet. A crystal's have r²SCAN's shift from spin–orbit coupling, which nothing else has, and a glass's lie in the tails of its bands. Against 10 measured activation energies of H₂'s reaction with dangling bonds and of the H's loss, with zero-point terms, HSE06 was 0.35 eV off on average (16% of their size). That missed our marks, but beat predicting no change between like cases. The others' mean misses were: HISS 0.36 eV (17%), r²SCAN 0.39 eV (18%). At the Si and Ge of a channel, its barriers counted from H₂ in the gas were on average 0.33 eV too low (21%), and its energies to free an H atom 0.48 eV too high (18%). Some of the measured barriers count from H₂ dissolved in the oxide, which could move that first error by 0.1 eV (6%) either way. Those are all in Si, SiGe, SiC or SiO₂, and no other material's, passivant's or step's energy was checked. r²SCAN's anharmonic X–H stretches were on average 2.6% from 12 measured ones, some of them on free surfaces. That failed our check, as it did no better between like cases than predicting no change. Against 10 measured levels of dangling bonds at Si and SiC under SiO₂, HSE06 was 0.58 eV off on average (28% of the gap). That failed our check, as it did no better between like cases than predicting no change. On Si its +1/0 levels were on average 0.31 eV too low (28%), and its 0/−1 levels 0.13 eV too high (12%). On SiC those of a C adatom over a second-layer C, which may not be the measured centre, were 2.01 eV too high (62%). Against 46 measured levels of main-group defects in bulk crystals, placed in the middle of such stacks' channels, HSE06 gave a value for 43, and was 0.13 eV off on average (7% of the gap). That missed our marks, but beat predicting no change between like cases. Against 24 measured levels of transition metals placed likewise, HSE06 was 0.18 eV off on average (13% of the gap). That passed our check. Against 9 measured levels in insulators, which are less surely assigned, HSE06 gave a value for 7, and was 0.54 eV off on average (8% of the insulator's calculated gap), mostly too low. That missed our marks, but beat predicting no change between like cases. Against 36 measured valence offsets at insulators, HSE06 was 0.73 eV off on average (36% of their size), mostly too low. That missed our marks, but beat predicting no change between like cases. HSE06's isotropic hyperfine couplings were a median of 22% from 9 measured ones. That missed our marks, but beat predicting no change between like cases. For HfO₂/SiO₂ on Si₀.₇₅Ge₀.₂₅(001), the HSE06 barrier for holes from amorphous HfO₂ into amorphous SiO₂, as a mean over its interfaces, is 0.54 eV (53%) under the median of 2 laboratories' measurements. "}, {"for": ["50%: a dangling bond on Si, backed by one Ge, one O and one Si, with Si₀.₅Ge₀.₅"], "about": "Plane-wave PAW DFT, with waves that fade out about a cutoff of 510 eV and end at 561, the one k-point (¼, ¼, ¼) and 0.01 eV of Gaussian smearing. The meta-GGA r²SCAN and the screened hybrid HSE06 each relaxed all the atoms, at a fixed lattice. The learned potential PET-MAD proposed the forms. Each defect is in its lowest held charge, and a group such as OH is whole unless a note says otherwise. A layer's band edges are calculated apart, in the same functional on a k-mesh, and lined up by the potential at its inner atoms. They are the bulk material's, and lack a thin layer's confinement, though a monolayer's are those of the lone sheet. A crystal's have r²SCAN's shift from spin–orbit coupling, which nothing else has, and a glass's lie in the tails of its bands. Against 10 measured activation energies of H₂'s reaction with dangling bonds and of the H's loss, with zero-point terms, HSE06 was 0.35 eV off on average (16% of their size). That missed our marks, but beat predicting no change between like cases. The others' mean misses were: HISS 0.36 eV (17%), r²SCAN 0.39 eV (18%). At the Si and Ge of a channel, its barriers counted from H₂ in the gas were on average 0.33 eV too low (21%), and its energies to free an H atom 0.48 eV too high (18%). Some of the measured barriers count from H₂ dissolved in the oxide, which could move that first error by 0.1 eV (6%) either way. Those are all in Si, SiGe, SiC or SiO₂, and no other material's, passivant's or step's energy was checked. r²SCAN's anharmonic X–H stretches were on average 2.6% from 12 measured ones, some of them on free surfaces. That failed our check, as it did no better between like cases than predicting no change. Against 10 measured levels of dangling bonds at Si and SiC under SiO₂, HSE06 was 0.58 eV off on average (28% of the gap). That failed our check, as it did no better between like cases than predicting no change. On Si its +1/0 levels were on average 0.31 eV too low (28%), and its 0/−1 levels 0.13 eV too high (12%). On SiC those of a C adatom over a second-layer C, which may not be the measured centre, were 2.01 eV too high (62%). Against 46 measured levels of main-group defects in bulk crystals, placed in the middle of such stacks' channels, HSE06 gave a value for 43, and was 0.13 eV off on average (7% of the gap). That missed our marks, but beat predicting no change between like cases. Against 24 measured levels of transition metals placed likewise, HSE06 was 0.18 eV off on average (13% of the gap). That passed our check. Against 9 measured levels in insulators, which are less surely assigned, HSE06 gave a value for 7, and was 0.54 eV off on average (8% of the insulator's calculated gap), mostly too low. That missed our marks, but beat predicting no change between like cases. Against 36 measured valence offsets at insulators, HSE06 was 0.73 eV off on average (36% of their size), mostly too low. That missed our marks, but beat predicting no change between like cases. HSE06's isotropic hyperfine couplings were a median of 22% from 9 measured ones. That missed our marks, but beat predicting no change between like cases. For HfO₂/SiO₂ on Si₀.₅Ge₀.₅(001), the HSE06 barrier for holes from amorphous HfO₂ into amorphous SiO₂, as a mean over its interfaces, is 0.54 eV (53%) under the median of 2 laboratories' measurements. For HfO₂/SiO₂ on Si₀.₅Ge₀.₅(001), the HSE06 barrier for electrons from Si₀.₅Ge₀.₅ into amorphous SiO₂, as a mean over its interfaces, is 0.75 eV (24%) under one laboratory's measurement. "}], "members": [{"member": "0%: a dangling bond on Si, backed by two Si and one O, with Si", "note": "In HSE06 these two charges are never the lowest together.", "HSE06": 1.51, "HISS": 1.9, "r²SCAN": 1.07}, {"member": "25%: a dangling bond on Si, backed by one Ge, one O and one Si, with Si₀.₇₅Ge₀.₂₅", "note": "In HSE06 these two charges are never the lowest together.", "HSE06": 1.28, "HISS": 1.67, "TASK": 0.68}, {"member": "50%: a dangling bond on Si, backed by one Ge, one O and one Si, with Si₀.₅Ge₀.₅", "note": "In HSE06 these two charges are never the lowest together.", "HSE06": 1.01, "HISS": 1.39, "TASK": 0.46, "r²SCAN": 0.64}]}, {"quantity": "the level 0/−2 with the passivant, in eV over the valence edge of the material that each member names", "methods_and_checks": [{"for": ["0%: a dangling bond on Si, backed by two Si and one O, with Si"], "about": "Plane-wave PAW DFT, with waves that fade out about a cutoff of 510 eV and end at 561, the one k-point (¼, ¼, ¼) and 0.01 eV of Gaussian smearing. The meta-GGA r²SCAN and the screened hybrid HSE06 each relaxed all the atoms, at a fixed lattice. The learned potential PET-MAD proposed the forms. Each defect is in its lowest held charge, and a group such as OH is whole unless a note says otherwise. A layer's band edges are calculated apart, in the same functional on a k-mesh, and lined up by the potential at its inner atoms. They are the bulk material's, and lack a thin layer's confinement, though a monolayer's are those of the lone sheet. A crystal's have r²SCAN's shift from spin–orbit coupling, which nothing else has, and a glass's lie in the tails of its bands. Against 10 measured activation energies of H₂'s reaction with dangling bonds and of the H's loss, with zero-point terms, HSE06 was 0.35 eV off on average (16% of their size). That missed our marks, but beat predicting no change between like cases. The others' mean misses were: HISS 0.36 eV (17%), r²SCAN 0.39 eV (18%). At the Si and Ge of a channel, its barriers counted from H₂ in the gas were on average 0.33 eV too low (21%), and its energies to free an H atom 0.48 eV too high (18%). Some of the measured barriers count from H₂ dissolved in the oxide, which could move that first error by 0.1 eV (6%) either way. Those are all in Si, SiGe, SiC or SiO₂, and no other material's, passivant's or step's energy was checked. r²SCAN's anharmonic X–H stretches were on average 2.6% from 12 measured ones, some of them on free surfaces. That failed our check, as it did no better between like cases than predicting no change. Against 10 measured levels of dangling bonds at Si and SiC under SiO₂, HSE06 was 0.58 eV off on average (28% of the gap). That failed our check, as it did no better between like cases than predicting no change. On Si its +1/0 levels were on average 0.31 eV too low (28%), and its 0/−1 levels 0.13 eV too high (12%). On SiC those of a C adatom over a second-layer C, which may not be the measured centre, were 2.01 eV too high (62%). Against 46 measured levels of main-group defects in bulk crystals, placed in the middle of such stacks' channels, HSE06 gave a value for 43, and was 0.13 eV off on average (7% of the gap). That missed our marks, but beat predicting no change between like cases. Against 24 measured levels of transition metals placed likewise, HSE06 was 0.18 eV off on average (13% of the gap). That passed our check. Against 9 measured levels in insulators, which are less surely assigned, HSE06 gave a value for 7, and was 0.54 eV off on average (8% of the insulator's calculated gap), mostly too low. That missed our marks, but beat predicting no change between like cases. Against 36 measured valence offsets at insulators, HSE06 was 0.73 eV off on average (36% of their size), mostly too low. That missed our marks, but beat predicting no change between like cases. HSE06's isotropic hyperfine couplings were a median of 22% from 9 measured ones. That missed our marks, but beat predicting no change between like cases. For HfO₂/SiO₂ on Si(001), the HSE06 barrier for holes from Si into amorphous SiO₂, as a mean over its interfaces, is 0.61 eV (14%) under the median of 4 laboratories' measurements. For HfO₂/SiO₂ on Si(001), the HSE06 barrier for holes from amorphous HfO₂ into amorphous SiO₂, as a mean over its interfaces, is 0.54 eV (53%) under the median of 2 laboratories' measurements. For HfO₂/SiO₂ on Si(001), the HSE06 barrier for electrons from the valence edge of Si into amorphous SiO₂, as a mean over its interfaces, is 0.63 eV (15%) under the median of 2 laboratories' measurements. "}, {"for": ["25%: a dangling bond on Si, backed by one Ge, one O and one Si, with Si₀.₇₅Ge₀.₂₅"], "about": "Plane-wave PAW DFT, with waves that fade out about a cutoff of 510 eV and end at 561, the one k-point (¼, ¼, ¼) and 0.01 eV of Gaussian smearing. The meta-GGA r²SCAN and the screened hybrid HSE06 each relaxed all the atoms, at a fixed lattice. The learned potential PET-MAD proposed the forms. Each defect is in its lowest held charge, and a group such as OH is whole unless a note says otherwise. A layer's band edges are calculated apart, in the same functional on a k-mesh, and lined up by the potential at its inner atoms. They are the bulk material's, and lack a thin layer's confinement, though a monolayer's are those of the lone sheet. A crystal's have r²SCAN's shift from spin–orbit coupling, which nothing else has, and a glass's lie in the tails of its bands. Against 10 measured activation energies of H₂'s reaction with dangling bonds and of the H's loss, with zero-point terms, HSE06 was 0.35 eV off on average (16% of their size). That missed our marks, but beat predicting no change between like cases. The others' mean misses were: HISS 0.36 eV (17%), r²SCAN 0.39 eV (18%). At the Si and Ge of a channel, its barriers counted from H₂ in the gas were on average 0.33 eV too low (21%), and its energies to free an H atom 0.48 eV too high (18%). Some of the measured barriers count from H₂ dissolved in the oxide, which could move that first error by 0.1 eV (6%) either way. Those are all in Si, SiGe, SiC or SiO₂, and no other material's, passivant's or step's energy was checked. r²SCAN's anharmonic X–H stretches were on average 2.6% from 12 measured ones, some of them on free surfaces. That failed our check, as it did no better between like cases than predicting no change. Against 10 measured levels of dangling bonds at Si and SiC under SiO₂, HSE06 was 0.58 eV off on average (28% of the gap). That failed our check, as it did no better between like cases than predicting no change. On Si its +1/0 levels were on average 0.31 eV too low (28%), and its 0/−1 levels 0.13 eV too high (12%). On SiC those of a C adatom over a second-layer C, which may not be the measured centre, were 2.01 eV too high (62%). Against 46 measured levels of main-group defects in bulk crystals, placed in the middle of such stacks' channels, HSE06 gave a value for 43, and was 0.13 eV off on average (7% of the gap). That missed our marks, but beat predicting no change between like cases. Against 24 measured levels of transition metals placed likewise, HSE06 was 0.18 eV off on average (13% of the gap). That passed our check. Against 9 measured levels in insulators, which are less surely assigned, HSE06 gave a value for 7, and was 0.54 eV off on average (8% of the insulator's calculated gap), mostly too low. That missed our marks, but beat predicting no change between like cases. Against 36 measured valence offsets at insulators, HSE06 was 0.73 eV off on average (36% of their size), mostly too low. That missed our marks, but beat predicting no change between like cases. HSE06's isotropic hyperfine couplings were a median of 22% from 9 measured ones. That missed our marks, but beat predicting no change between like cases. For HfO₂/SiO₂ on Si₀.₇₅Ge₀.₂₅(001), the HSE06 barrier for holes from amorphous HfO₂ into amorphous SiO₂, as a mean over its interfaces, is 0.54 eV (53%) under the median of 2 laboratories' measurements. "}, {"for": ["50%: a dangling bond on Si, backed by one Ge, one O and one Si, with Si₀.₅Ge₀.₅"], "about": "Plane-wave PAW DFT, with waves that fade out about a cutoff of 510 eV and end at 561, the one k-point (¼, ¼, ¼) and 0.01 eV of Gaussian smearing. The meta-GGA r²SCAN and the screened hybrid HSE06 each relaxed all the atoms, at a fixed lattice. The learned potential PET-MAD proposed the forms. Each defect is in its lowest held charge, and a group such as OH is whole unless a note says otherwise. A layer's band edges are calculated apart, in the same functional on a k-mesh, and lined up by the potential at its inner atoms. They are the bulk material's, and lack a thin layer's confinement, though a monolayer's are those of the lone sheet. A crystal's have r²SCAN's shift from spin–orbit coupling, which nothing else has, and a glass's lie in the tails of its bands. Against 10 measured activation energies of H₂'s reaction with dangling bonds and of the H's loss, with zero-point terms, HSE06 was 0.35 eV off on average (16% of their size). That missed our marks, but beat predicting no change between like cases. The others' mean misses were: HISS 0.36 eV (17%), r²SCAN 0.39 eV (18%). At the Si and Ge of a channel, its barriers counted from H₂ in the gas were on average 0.33 eV too low (21%), and its energies to free an H atom 0.48 eV too high (18%). Some of the measured barriers count from H₂ dissolved in the oxide, which could move that first error by 0.1 eV (6%) either way. Those are all in Si, SiGe, SiC or SiO₂, and no other material's, passivant's or step's energy was checked. r²SCAN's anharmonic X–H stretches were on average 2.6% from 12 measured ones, some of them on free surfaces. That failed our check, as it did no better between like cases than predicting no change. Against 10 measured levels of dangling bonds at Si and SiC under SiO₂, HSE06 was 0.58 eV off on average (28% of the gap). That failed our check, as it did no better between like cases than predicting no change. On Si its +1/0 levels were on average 0.31 eV too low (28%), and its 0/−1 levels 0.13 eV too high (12%). On SiC those of a C adatom over a second-layer C, which may not be the measured centre, were 2.01 eV too high (62%). Against 46 measured levels of main-group defects in bulk crystals, placed in the middle of such stacks' channels, HSE06 gave a value for 43, and was 0.13 eV off on average (7% of the gap). That missed our marks, but beat predicting no change between like cases. Against 24 measured levels of transition metals placed likewise, HSE06 was 0.18 eV off on average (13% of the gap). That passed our check. Against 9 measured levels in insulators, which are less surely assigned, HSE06 gave a value for 7, and was 0.54 eV off on average (8% of the insulator's calculated gap), mostly too low. That missed our marks, but beat predicting no change between like cases. Against 36 measured valence offsets at insulators, HSE06 was 0.73 eV off on average (36% of their size), mostly too low. That missed our marks, but beat predicting no change between like cases. HSE06's isotropic hyperfine couplings were a median of 22% from 9 measured ones. That missed our marks, but beat predicting no change between like cases. For HfO₂/SiO₂ on Si₀.₅Ge₀.₅(001), the HSE06 barrier for holes from amorphous HfO₂ into amorphous SiO₂, as a mean over its interfaces, is 0.54 eV (53%) under the median of 2 laboratories' measurements. For HfO₂/SiO₂ on Si₀.₅Ge₀.₅(001), the HSE06 barrier for electrons from Si₀.₅Ge₀.₅ into amorphous SiO₂, as a mean over its interfaces, is 0.75 eV (24%) under one laboratory's measurement. "}], "members": [{"member": "0%: a dangling bond on Si, backed by two Si and one O, with Si"}, {"member": "25%: a dangling bond on Si, backed by one Ge, one O and one Si, with Si₀.₇₅Ge₀.₂₅"}, {"member": "50%: a dangling bond on Si, backed by one Ge, one O and one Si, with Si₀.₅Ge₀.₅"}]}, {"quantity": "the level −1/−2 with the passivant, in eV over the valence edge of the material that each member names", "methods_and_checks": [{"for": ["0%: a dangling bond on Si, backed by two Si and one O, with Si"], "about": "Plane-wave PAW DFT, with waves that fade out about a cutoff of 510 eV and end at 561, the one k-point (¼, ¼, ¼) and 0.01 eV of Gaussian smearing. The meta-GGA r²SCAN and the screened hybrid HSE06 each relaxed all the atoms, at a fixed lattice. The learned potential PET-MAD proposed the forms. Each defect is in its lowest held charge, and a group such as OH is whole unless a note says otherwise. A layer's band edges are calculated apart, in the same functional on a k-mesh, and lined up by the potential at its inner atoms. They are the bulk material's, and lack a thin layer's confinement, though a monolayer's are those of the lone sheet. A crystal's have r²SCAN's shift from spin–orbit coupling, which nothing else has, and a glass's lie in the tails of its bands. Against 10 measured activation energies of H₂'s reaction with dangling bonds and of the H's loss, with zero-point terms, HSE06 was 0.35 eV off on average (16% of their size). That missed our marks, but beat predicting no change between like cases. The others' mean misses were: HISS 0.36 eV (17%), r²SCAN 0.39 eV (18%). At the Si and Ge of a channel, its barriers counted from H₂ in the gas were on average 0.33 eV too low (21%), and its energies to free an H atom 0.48 eV too high (18%). Some of the measured barriers count from H₂ dissolved in the oxide, which could move that first error by 0.1 eV (6%) either way. Those are all in Si, SiGe, SiC or SiO₂, and no other material's, passivant's or step's energy was checked. r²SCAN's anharmonic X–H stretches were on average 2.6% from 12 measured ones, some of them on free surfaces. That failed our check, as it did no better between like cases than predicting no change. Against 10 measured levels of dangling bonds at Si and SiC under SiO₂, HSE06 was 0.58 eV off on average (28% of the gap). That failed our check, as it did no better between like cases than predicting no change. On Si its +1/0 levels were on average 0.31 eV too low (28%), and its 0/−1 levels 0.13 eV too high (12%). On SiC those of a C adatom over a second-layer C, which may not be the measured centre, were 2.01 eV too high (62%). Against 46 measured levels of main-group defects in bulk crystals, placed in the middle of such stacks' channels, HSE06 gave a value for 43, and was 0.13 eV off on average (7% of the gap). That missed our marks, but beat predicting no change between like cases. Against 24 measured levels of transition metals placed likewise, HSE06 was 0.18 eV off on average (13% of the gap). That passed our check. Against 9 measured levels in insulators, which are less surely assigned, HSE06 gave a value for 7, and was 0.54 eV off on average (8% of the insulator's calculated gap), mostly too low. That missed our marks, but beat predicting no change between like cases. Against 36 measured valence offsets at insulators, HSE06 was 0.73 eV off on average (36% of their size), mostly too low. That missed our marks, but beat predicting no change between like cases. HSE06's isotropic hyperfine couplings were a median of 22% from 9 measured ones. That missed our marks, but beat predicting no change between like cases. For HfO₂/SiO₂ on Si(001), the HSE06 barrier for holes from Si into amorphous SiO₂, as a mean over its interfaces, is 0.61 eV (14%) under the median of 4 laboratories' measurements. For HfO₂/SiO₂ on Si(001), the HSE06 barrier for holes from amorphous HfO₂ into amorphous SiO₂, as a mean over its interfaces, is 0.54 eV (53%) under the median of 2 laboratories' measurements. For HfO₂/SiO₂ on Si(001), the HSE06 barrier for electrons from the valence edge of Si into amorphous SiO₂, as a mean over its interfaces, is 0.63 eV (15%) under the median of 2 laboratories' measurements. "}, {"for": ["25%: a dangling bond on Si, backed by one Ge, one O and one Si, with Si₀.₇₅Ge₀.₂₅"], "about": "Plane-wave PAW DFT, with waves that fade out about a cutoff of 510 eV and end at 561, the one k-point (¼, ¼, ¼) and 0.01 eV of Gaussian smearing. The meta-GGA r²SCAN and the screened hybrid HSE06 each relaxed all the atoms, at a fixed lattice. The learned potential PET-MAD proposed the forms. Each defect is in its lowest held charge, and a group such as OH is whole unless a note says otherwise. A layer's band edges are calculated apart, in the same functional on a k-mesh, and lined up by the potential at its inner atoms. They are the bulk material's, and lack a thin layer's confinement, though a monolayer's are those of the lone sheet. A crystal's have r²SCAN's shift from spin–orbit coupling, which nothing else has, and a glass's lie in the tails of its bands. Against 10 measured activation energies of H₂'s reaction with dangling bonds and of the H's loss, with zero-point terms, HSE06 was 0.35 eV off on average (16% of their size). That missed our marks, but beat predicting no change between like cases. The others' mean misses were: HISS 0.36 eV (17%), r²SCAN 0.39 eV (18%). At the Si and Ge of a channel, its barriers counted from H₂ in the gas were on average 0.33 eV too low (21%), and its energies to free an H atom 0.48 eV too high (18%). Some of the measured barriers count from H₂ dissolved in the oxide, which could move that first error by 0.1 eV (6%) either way. Those are all in Si, SiGe, SiC or SiO₂, and no other material's, passivant's or step's energy was checked. r²SCAN's anharmonic X–H stretches were on average 2.6% from 12 measured ones, some of them on free surfaces. That failed our check, as it did no better between like cases than predicting no change. Against 10 measured levels of dangling bonds at Si and SiC under SiO₂, HSE06 was 0.58 eV off on average (28% of the gap). That failed our check, as it did no better between like cases than predicting no change. On Si its +1/0 levels were on average 0.31 eV too low (28%), and its 0/−1 levels 0.13 eV too high (12%). On SiC those of a C adatom over a second-layer C, which may not be the measured centre, were 2.01 eV too high (62%). Against 46 measured levels of main-group defects in bulk crystals, placed in the middle of such stacks' channels, HSE06 gave a value for 43, and was 0.13 eV off on average (7% of the gap). That missed our marks, but beat predicting no change between like cases. Against 24 measured levels of transition metals placed likewise, HSE06 was 0.18 eV off on average (13% of the gap). That passed our check. Against 9 measured levels in insulators, which are less surely assigned, HSE06 gave a value for 7, and was 0.54 eV off on average (8% of the insulator's calculated gap), mostly too low. That missed our marks, but beat predicting no change between like cases. Against 36 measured valence offsets at insulators, HSE06 was 0.73 eV off on average (36% of their size), mostly too low. That missed our marks, but beat predicting no change between like cases. HSE06's isotropic hyperfine couplings were a median of 22% from 9 measured ones. That missed our marks, but beat predicting no change between like cases. For HfO₂/SiO₂ on Si₀.₇₅Ge₀.₂₅(001), the HSE06 barrier for holes from amorphous HfO₂ into amorphous SiO₂, as a mean over its interfaces, is 0.54 eV (53%) under the median of 2 laboratories' measurements. "}, {"for": ["50%: a dangling bond on Si, backed by one Ge, one O and one Si, with Si₀.₅Ge₀.₅"], "about": "Plane-wave PAW DFT, with waves that fade out about a cutoff of 510 eV and end at 561, the one k-point (¼, ¼, ¼) and 0.01 eV of Gaussian smearing. The meta-GGA r²SCAN and the screened hybrid HSE06 each relaxed all the atoms, at a fixed lattice. The learned potential PET-MAD proposed the forms. Each defect is in its lowest held charge, and a group such as OH is whole unless a note says otherwise. A layer's band edges are calculated apart, in the same functional on a k-mesh, and lined up by the potential at its inner atoms. They are the bulk material's, and lack a thin layer's confinement, though a monolayer's are those of the lone sheet. A crystal's have r²SCAN's shift from spin–orbit coupling, which nothing else has, and a glass's lie in the tails of its bands. Against 10 measured activation energies of H₂'s reaction with dangling bonds and of the H's loss, with zero-point terms, HSE06 was 0.35 eV off on average (16% of their size). That missed our marks, but beat predicting no change between like cases. The others' mean misses were: HISS 0.36 eV (17%), r²SCAN 0.39 eV (18%). At the Si and Ge of a channel, its barriers counted from H₂ in the gas were on average 0.33 eV too low (21%), and its energies to free an H atom 0.48 eV too high (18%). Some of the measured barriers count from H₂ dissolved in the oxide, which could move that first error by 0.1 eV (6%) either way. Those are all in Si, SiGe, SiC or SiO₂, and no other material's, passivant's or step's energy was checked. r²SCAN's anharmonic X–H stretches were on average 2.6% from 12 measured ones, some of them on free surfaces. That failed our check, as it did no better between like cases than predicting no change. Against 10 measured levels of dangling bonds at Si and SiC under SiO₂, HSE06 was 0.58 eV off on average (28% of the gap). That failed our check, as it did no better between like cases than predicting no change. On Si its +1/0 levels were on average 0.31 eV too low (28%), and its 0/−1 levels 0.13 eV too high (12%). On SiC those of a C adatom over a second-layer C, which may not be the measured centre, were 2.01 eV too high (62%). Against 46 measured levels of main-group defects in bulk crystals, placed in the middle of such stacks' channels, HSE06 gave a value for 43, and was 0.13 eV off on average (7% of the gap). That missed our marks, but beat predicting no change between like cases. Against 24 measured levels of transition metals placed likewise, HSE06 was 0.18 eV off on average (13% of the gap). That passed our check. Against 9 measured levels in insulators, which are less surely assigned, HSE06 gave a value for 7, and was 0.54 eV off on average (8% of the insulator's calculated gap), mostly too low. That missed our marks, but beat predicting no change between like cases. Against 36 measured valence offsets at insulators, HSE06 was 0.73 eV off on average (36% of their size), mostly too low. That missed our marks, but beat predicting no change between like cases. HSE06's isotropic hyperfine couplings were a median of 22% from 9 measured ones. That missed our marks, but beat predicting no change between like cases. For HfO₂/SiO₂ on Si₀.₅Ge₀.₅(001), the HSE06 barrier for holes from amorphous HfO₂ into amorphous SiO₂, as a mean over its interfaces, is 0.54 eV (53%) under the median of 2 laboratories' measurements. For HfO₂/SiO₂ on Si₀.₅Ge₀.₅(001), the HSE06 barrier for electrons from Si₀.₅Ge₀.₅ into amorphous SiO₂, as a mean over its interfaces, is 0.75 eV (24%) under one laboratory's measurement. "}], "members": [{"member": "0%: a dangling bond on Si, backed by two Si and one O, with Si", "note": "In HSE06 these two charges are never the lowest together."}, {"member": "25%: a dangling bond on Si, backed by one Ge, one O and one Si, with Si₀.₇₅Ge₀.₂₅", "note": "In HSE06 these two charges are never the lowest together."}, {"member": "50%: a dangling bond on Si, backed by one Ge, one O and one Si, with Si₀.₅Ge₀.₅", "note": "In HSE06 these two charges are never the lowest together."}]}]}